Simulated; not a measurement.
{"formula": "PuVO5", "space_group": "C2/c", "property": "refractive index and optical absorption", "method": {"name": "r²SCAN by independent particles, moved to HSE06's gap, without excitons, local fields, phonons or spin–orbit coupling", "program": "dft", "known_error": "We have no test on magnets, and in our tests on 54 other crystals with direct gaps over 1.2 eV, it missed the refractive index measured below the gap by 3% on average."}, "notes": ["Spin–orbit coupling, which is left out, splits a partly filled f shell, and may change the gap and this spectrum markedly.", "The onsets share the error of HSE06's gap. We have no test on such magnets, and in our tests on four magnetic dioxides of actinides HSE06 missed the measured gap by 0.3 eV on average.", "Coordinates of k are in the reciprocal axes of the conventional cell.", "The remaining notes are on the crystal's structure and ground state.", "A partly filled 5f shell has several states in r²SCAN, and a calculation can end in one that is up to 0.1 eV per atom above the lowest, with another gap and another ranking of the magnetic orders.", "r²SCAN puts the filled 5f levels of plutonium too high and the empty ones too low, so the real gap may be much wider than r²SCAN's, as it was by 1.5 to 2 eV in our tests of three dioxides.", "With spin–orbit coupling a gap in r²SCAN is usually too narrow, so it needn't be nearer the real one than the gap without.", "r²SCAN can choose the wrong magnetic order, or give one to a crystal that really has none."], "caution": "Some of these results are doubtful; see the notes after them.", "values": {"refractive_index_at_long_wavelengths": 2.24, "electronic_permittivity": 5.03, "refractive_index_at_589_nm": 2.43, "refractive_index_at_589_nm_by_polarisation": {"along b": 2.22, "perpendicular to the bc plane": 2.32, "along c": 2.71}, "birefringence_at_long_wavelengths": 0.319, "birefringence_at_589_nm": 0.482, "abbe_number": null, "onset_of_direct_absorption_at_1_per_μm_eV": 2.58, "onset_above_band_gap_eV": 0.18, "onset_of_direct_absorption_at_10_per_μm_eV": 2.91, "direct_absorption_at_589_nm_per_μm": 0, "efficiency_of_an_ideal_solar_cell_0.5_μm_thick_by_direct_absorption_percent": 10.6}, "structure": {"cell": {"a": 8.195, "b": 7.936, "c": 7.875, "beta": 119.49}, "sites": [["Pu", "4a", 0, 0, 0], ["V", "4e", 0, 0.388, 0.25], ["O", "4e", 0, 0.9271, 0.25], ["O", "8f", -0.014, 0.2621, 0.0667], ["O", "8f", 0.1966, 0.5097, 0.3403]], "relaxed_in": "r²SCAN", "starting_structure": "a calculated one from the Alexandria database"}, "ground_state": {"method": "r²SCAN", "program": "dft", "energy_above_hull_meV_per_atom": 44, "magnetic_order": "ferromagnetic"}, "notes_on_the_results": {"notes": ["Every transition is moved up by 1.36 eV, which makes the least direct gap 2.44 eV, as in HSE06. The band gap in HSE06 is 2.40 eV, and without phonons nothing is absorbed between the two.", "The transition across r²SCAN's least direct gap, at the zone-boundary point k = (0, 1, 0), is forbidden or nearly so: its Kane energy 2|p|²/m is under 0.01 eV. No transition at that point up to 3.0 eV higher has a mean Kane energy of 1 eV.", "The polarisations' onsets lie close together: their spread, from where one reaches 1 per μm to where all do, is 0.02 eV.", "Up to 9 eV, the mean ε₂, smoothed by 0.1 eV, has peaks of 3.6 at 3.1 eV, 5.0 at 4.9 eV, 5.8 at 6.2 eV and 5.5 at 7.4 eV.", "The mean index rises by 0.2922 from 656 to 486 nm, for an Abbe number of 4.9, which doesn't count, since the crystal absorbs at or near those wavelengths.", "Sunlight (AM1.5G) offers 7.5 mA/cm² above the band gap of 2.40 eV, of which a film 500 nm thick on a mirror, with no reflection at its front, absorbs 5.5. With only the radiative loss of a perfect absorber with that gap, a film's efficiency would be 10.6%. That is as uncertain as the absorption near the edge.", "The shift exceeds the gap that it corrects, so the strength of the absorption near the edge is uncertain. Where that absorption is strong, the index is uncertain too, even at long wavelengths. In a magnet one shift for all transitions is crude, and those within an ion's own shell, which colour many such crystals, are missing. With Pu, spin–orbit coupling could lower the edge by anything from almost nothing to about 1.2 eV, and no value from this spectrum is corrected for that. If p, d or f levels of Pu form a band edge, spin–orbit coupling mixes them, which can brighten a weak or forbidden transition, though not one that parity forbids. r²SCAN misplaces the f levels of Pu, so the transitions from or to them are unreliable.", "The remaining notes are on the crystal's structure and ground state.", "The ground state's moments on plutonium are the spins alone, without the orbital moments that spin–orbit coupling brings. The real moments on plutonium, and their order, may be quite different, or they may vanish."]}, "run_times": {"this_property": ["HSE06 single point with band energies, 2 runs (14 atoms, 32 k-points, bands at 4 k-points, spin-polarised): 3.2 to 9.3 min each on 16 vCPUs.", "PBEsol+U single point, 2 runs (14 atoms, 12 k-points, spin-polarised): 7 to 25 s each on 4 vCPUs (Intel Xeon).", "PBEsol+U search for the lowest filling of the orbitals (14 atoms, 12 k-points, spin-polarised, light settings): 1.9 min on 4 vCPUs (Intel Xeon).", "r²SCAN single point with independent-particle optics, 2 runs (14 atoms, 192 k-points, spin-polarised): 45 s (1 k-point for the optics, 53 empty bands) and 4.9 min (81 empty bands, k·p interpolation between the k-points) on 16 vCPUs (AMD EPYC).", "Together these used 5.0 vCPU-hours."]}}